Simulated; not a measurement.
{"formula": "LaTe", "space_group": "Fm-3m", "property": "relaxed structure and ground state", "method": {"name": "B3LYP", "program": "dft", "in_general": "The crystal is relaxed with density functional theory in a plane-wave PAW code, using B3LYP, a hybrid functional that was fitted to molecules, with a fifth of exact exchange, with spin. DFT starts from a learned potential's guess (PET-MAD or PET-OMat) where that lies near the starting structure, and from the starting structure too where the guess goes far. A few collinear magnetic orders are tried wherever a moment survives, and the relaxation keeps the starting symmetry unless such an order lowers it. All this is at 0 K, for perfectly ordered crystals, without zero-point energy, spin–orbit coupling, a Hubbard U or long-range dispersion forces. Here r²SCAN relaxes each crystal first and searches its magnetic orders. B3LYP then relaxes it again on a coarser k-mesh, and its energy is corrected to the usual mesh by the change that r²SCAN shows between the two. In HSE06, where we tested it, that leaves an error of about 2 meV per atom in an insulator, and up to 20 in a metal. Where both functionals give a crystal no moments and a gap of over 0.15 eV, and r²SCAN shows that the coarser mesh displaces its structure, that is corrected in the same way."}, "notes": ["B3LYP began from r²SCAN's result, and ran on a coarser k-mesh. Its energy is corrected to the usual mesh by the change that r²SCAN shows between the two, which in a metal leaves it uncertain by 5 to 20 meV per atom."], "values": {"volume_Å3_per_atom": 35.44, "density_g_per_cm3": 6.24, "formation_energy_eV_per_atom": -1.764, "band_gap_eV": 0.0, "magnetic_order": "none"}, "structure": {"cell": {"a": 6.57}, "sites": [["La", "4a", 0, 0, 0], ["Te", "4b", 0.5, 0.5, 0.5]], "relaxed_in": "B3LYP", "starting_structure": "a measured one from the Crystallography Open Database", "before_relaxation": {"space_group": "Fm-3m", "cell": {"a": 6.436}, "sites": [["La", "4a", 0, 0, 0], ["Te", "4b", 0.5, 0.5, 0.5]]}}, "measured": ["Measured at an unlisted temperature: a = 6.436 Å (Ramsey et al., Inorganic Chemistry 4, 1154, 1965; COD 4344351). The relaxed volume is 6.4% larger."], "notes_on_the_results": {"notes": ["Relaxed LaTe: space group Fm-3m, 2 atoms in the primitive cell, 35.44 Å³ per atom, 6.24 g/cm³", "Neighbours: La has 6 Te at 3.28 Å [LaTe₆ octahedron]. Te has 6 La at 3.28 Å.", "Formation energy: −1.764 eV per atom, from double hcp La (space group P6_3/mmc) and trigonal Te (space group P3_121).", "Magnetism: no moments. No lower state with moments came from a search in r²SCAN. B3LYP wasn't started with opposed spins, with which it often opens a gap in a salt whose d levels are partly filled. So such a state may lie lower.", "r²SCAN had relaxed the crystal to 34.24 Å³ per atom.", "Band gap (B3LYP): none, so it is a metal."]}, "run_times": {"this_calculation": ["r²SCAN single point, 10 runs: from 4 s (2 atoms, 5×5×5 k-mesh, spin-polarised) to 8 s (4 atoms, 512 k-points, spin-polarised, light settings) on 4 vCPUs (Intel Xeon), summing to 50 s.", "r²SCAN relaxation, 3 runs (2 atoms, 4 steps): from 8 s (11×11×11 k-mesh, spin-polarised) to 9 s (15×15×15 k-mesh) on 4 vCPUs (Intel Xeon), summing to 25 s.", "r²SCAN+U single point, 9 runs: from 4 s (2 atoms, 5×5×5 k-mesh, spin-polarised) to 12 s (4 atoms, 512 k-points, spin-polarised, light settings) on 4 vCPUs (Intel Xeon), summing to 65 s.", "B3LYP relaxation (2 atoms, 9×9×9 k-mesh, 4 steps): 74 s on 16 vCPUs (AMD EPYC).", "Together these used 29 vCPU-minutes."]}}